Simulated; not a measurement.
{"formula": "BaTi2As2O", "space_group": "P4/mmm", "property": "phonon-limited electrical resistivity", "method": {"name": "An attempt at harmonic phonons and their coupling to the electrons by linear response in r²SCAN, without spin–orbit coupling", "program": "dft", "known_error": "In our tests, several metals that have been made had an imaginary phonon in PBEsol, and of the 48 that didn't, three had one in r²SCAN."}, "notes": ["The run wasn't on the structure given, but on the one to which it relaxes again in r²SCAN without moments.", "The remaining notes are on the crystal's structure and ground state.", "r²SCAN can give a metal moments that are too large, or that the real one lacks, and can choose the wrong order."], "caution": "The crystal's structure or ground state is in some doubt; see the notes after the results.", "values": {"resistivity_300K_microohm_cm": null}, "structure": {"cell": {"a": 4.043, "c": 7.396}, "sites": [["Ba", "1a", 0, 0, 0], ["Ti", "2e", 0, 0.5, 0.5], ["As", "2h", 0.5, 0.5, 0.2591], ["O", "1b", 0, 0, 0.5]], "relaxed_in": "r²SCAN", "starting_structure": "a calculated one from the Materials Project"}, "ground_state": {"method": "r²SCAN", "program": "dft", "energy_above_hull_meV_per_atom": 0, "magnetic_order": "antiferromagnetic"}, "notes_on_the_results": {"notes": ["No value is given. The ground state has moments, which a run in PBEsol didn't keep, and this calculation is of the crystal without them.", "In r²SCAN it has an imaginary harmonic phonon, of 9.5i meV at q = (0.5, 0, 0.5) in the reciprocal axes of the cell that is given. The crystal may distort, or be held by its atoms' own motion, or the functional may be wrong. In that phonon, Ti has 93% of the atoms' mean square displacement. That displacement is 100% in the plane of a and b. Of the mean square motion between Ti and its nearest neighbours (O), nearly all is across the bonds. The run stops at the first phonon past about 2.5i meV, so any that it hadn't reached may be more strongly imaginary. There were 3 runs, in which the phonons' mesh, the k-points and the Fermi surface's mesh stood for supercells of the following widths. At 12, 36 and 97 Å, some phonons came out imaginary between the calculated wavevectors. At 14, 28 and 113 Å, the same happened. At 16, 32 and 97 Å, a calculated phonon was imaginary, at 9.5i meV.", "The remaining notes are on the crystal's structure and ground state.", "In its magnetic order, a distortion shifts atoms by up to 0.03 Å, which is averaged out in the structure that is given.", "The ground state's bands, in r²SCAN, touch or overlap only slightly, and that functional can close a real gap."]}, "run_times": {"this_property": ["r²SCAN single point, 2 runs (6 atoms): 6 s (72 k-points) and 12 s (720 k-points) on 4 vCPUs (AMD EPYC).", "r²SCAN relaxation (6 atoms, 300 k-points, 5 steps): 14 s on 4 vCPUs (AMD EPYC).", "r²SCAN DFPT electron–phonon coupling with its ground state, Boltzmann resistivity and Eliashberg equations, stopped early after an imaginary phonon, 2 runs (6 atoms): 12 min (256 k-points, 32-point q-mesh) and 42 min (486 k-points, 18-point q-mesh) on 60 vCPUs (Intel Xeon).", "r²SCAN DFPT electron–phonon coupling with its ground state, Boltzmann resistivity and Eliashberg equations, stopped early after an imaginary phonon (6 atoms, 144 k-points, 18-point q-mesh): 55 min on 16 vCPUs (AMD EPYC).", "Together these used 68 vCPU-hours."]}}